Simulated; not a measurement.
{"formula": "Cs2VI4Br2", "space_group": "P-1", "property": "band gap", "method": {"name": "HSE06, without phonons or spin–orbit coupling", "program": "dft", "known_error": "In our tests on 44 magnetic insulators of 3d metals, HSE06 missed the measured gap, mostly an edge of absorption, by 0.7 eV on average, and was usually too wide."}, "notes": ["The least direct gap is taken within one spin.", "Spin–orbit coupling, which is left out, may narrow this gap.", "In our tests on 207 iodides, it took 0.2 eV off the gap in the median, and up to 0.5.", "HSE06's band edges were sought on its k-mesh, at points where the ground state's bands lie at or near their edges, and where its own levels pointed to a narrower gap. So a place that symmetry doesn't fix is usually taken from those bands, and is only rough.", "HSE06 can hold up moments and open a false gap in a compound that is really a metal, as many with one d electron or a mixed valence are.", "HSE06 with spin–orbit coupling isn't set up here for magnets.", "Coordinates of k are in the reciprocal axes of the conventional cell.", "The remaining notes are on the crystal's structure and ground state.", "The crystal's structure is within 0.1 Å of space group C2/m.", "The ground state's two gaps alone don't show whether spin–orbit coupling has inverted the bands.", "r²SCAN+U+rVV10 can choose the wrong magnetic order, or give one to a crystal that really has none.", "A U can give moments to a compound with one d electron that really has none, as it does the metal SrVO₃, and VO₂, whose ions really pair.", "With a U, an order of the d orbitals can distort a crystal far more than it really does."], "caution": "The crystal's structure or ground state is in some doubt; see the notes after the results.", "values": {"band_gap_eV": 1.04, "gap_type": "between opposite spins", "valence_top_at": "near k = (−0.33, 0.2, 0.2)", "conduction_bottom_at": "zone-boundary point k = (0, 0, 0.5)", "least_direct_gap_eV": 1.11, "least_direct_gap_at": "zone-boundary point k = (0.5, 0, 0)", "band_gap_with_spin_orbit_eV": null, "sizes_of_the_largest_moments_within_atomic_spheres_μB": {"V": 1.1}}, "structure": {"cell": {"a": 6.573, "b": 7.778, "c": 7.786, "alpha": 61.94, "beta": 82.18, "gamma": 81.99}, "sites": [["Cs", "2i", 0.226, 0.6516, 0.6475], ["V", "1a", 0, 0, 0], ["I", "2i", 0.2535, 0.1421, 0.6558], ["I", "2i", 0.2525, 0.6525, 0.1409], ["Br", "2i", 0.2083, 0.1309, 0.1366]], "relaxed_in": "r²SCAN+U+rVV10 (U = 1 eV on V)", "starting_structure": "a calculated one from the Alexandria database"}, "ground_state": {"method": "r²SCAN+U+rVV10", "program": "dft", "energy_above_hull_meV_per_atom": 97, "band_gap_eV": 0.2, "band_gap_with_spin_orbit_eV": 0.09, "magnetic_order": "ferromagnetic", "kind_of_order_is_decided_in_this_method": false}, "notes_on_the_results": {"notes": ["The valence top is in the minority spin, and the conduction bottom in the other.", "The remaining notes are on the crystal's structure and ground state.", "The crystal's relaxation began in space group C2/m with 9 atoms in the primitive cell, and didn't keep that symmetry.", "The magnetic order is undecided, since the lowest states are too close to rank with confidence."]}, "run_times": {"this_property": ["HSE06 single point with band energies, 2 runs (9 atoms, 24 k-points, spin-polarised): 65 s (bands at 6 k-points) and 2.2 min (bands at 7 k-points) on 16 vCPUs."]}}